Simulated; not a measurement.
{"formula": "MgB9N", "space_group": "R-3m", "property": "effective masses", "method": {"name": "r²SCAN without spin–orbit coupling or phonons, as the bare bands' conductivity masses, averaged over each edge's carriers at 300 K", "program": "The DFT code and BoltzTraP2 26.3.1", "known_error": "In our tests against HSE06 with spin–orbit coupling, r²SCAN's mean masses were 8% off for the electrons of 12 semiconductors and 13% off for the holes of nine, which were mostly too light."}, "notes": ["A carrier's mass is the harmonic mean over directions.", "The distance to the next band is the least at one k-point, among the states within 0.1 eV of the edge.", "Coordinates of k are in the reciprocal axes of the conventional cell.", "The remaining notes are on the crystal's structure and ground state.", "The gap in r²SCAN is typically 20 to 30% too narrow, by our tests."], "structure": {"cell": {"a": 5.478, "c": 19.987}, "sites": [["Mg", "6c", 0, 0, 0.1959], ["B", "18h", 0.1059, 0.8941, 0.5361], ["B", "18h", 0.1078, 0.8922, 0.0676], ["B", "18h", 0.1562, 0.8438, 0.6827], ["N", "6c", 0, 0, 0.3004]], "relaxed_in": "r²SCAN", "starting_structure": "a measured one from the Crystallography Open Database"}, "values": {"electron_mass_mₑ": 0.45, "electron_masses_by_direction_mₑ": {"in the ab plane": 0.48, "along c": 0.4}, "electron_density_of_states_mass_mₑ": 0.96, "effective_density_of_conduction_states_at_300_K_per_cm3": 2.4e+19, "conduction_bottom_at": "zone-boundary point k = (0.5, 0, 0.5)", "distance_to_the_next_conduction_band_eV": 0.4, "hole_mass_mₑ": 0.81, "hole_masses_by_direction_mₑ": {"in the ab plane": 1.2, "along c": 0.5}, "hole_density_of_states_mass_mₑ": 1.8, "effective_density_of_valence_states_at_300_K_per_cm3": 5.9e+19, "valence_top_at": "zone-boundary point k = (0, 0, 1.5)", "distance_to_the_next_valence_band_eV": 0.61}, "ground_state": {"method": "r²SCAN", "program": "dft", "energy_above_hull_meV_per_atom": 0, "magnetic_order": "none"}, "run_times": {"this_property": ["r²SCAN single point with band energies (22 atoms, 108 k-points, bands at 40 k-points): 5 s on 4 vCPUs (AMD EPYC).", "r²SCAN single point with band energies, 5 runs (22 atoms, 108 k-points): from 4 s (bands at 154 k-points) to 16 s (bands at 254 k-points) on 16 vCPUs, summing to 50 s.", "BoltzTraP2, band interpolation and Boltzmann transport (22 atoms, 3 bands, 649 irreducible k-points): 26 s on 4 vCPUs (AMD EPYC).", "Together these used 15 vCPU-minutes."]}}